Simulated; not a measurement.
{"formula": "YNi4Al", "space_group": "F-43m", "property": "relaxed structure and formation energy", "method": {"name": "r²SCAN", "program": "dft", "known_error": "On alloys and other crystals with few anions or none in our tests, it missed measured formation enthalpies by 0.05 eV per atom and volumes by 1.5% on average. Its competing phases and elements may have used any of our builds. Put on one zero, their energies agreed within 0.13 meV per atom in nine of ten, but about one magnetic run in fifty ended in another state."}, "notes": ["A learned potential took the relaxation's first steps, and DFT finished it. No distortion of lower symmetry was looked for, except any that an order of spins or orbitals brings, so the crystal may be unstable against one.", "The hull is built from a list of measured and predicted phases of these elements, in the same method. Most of those were relaxed by a learned potential and then loosely by DFT, which in a few left the potential's cell as it was.", "In our tests the cohesive energies of 22 transition metals missed by 0.4 eV per atom on average, and a compound carries its elements' errors in proportion.", "The states at the Fermi level are averaged over about 0.1 eV.", "The formation energy is relative to hcp Y (ferromagnetic in r²SCAN, unlike the real metal; the moments lower that metal by about 40 meV per Y atom), ferromagnetic fcc Ni and fcc Al."], "structure": {"cell": {"a": 6.864}, "sites": [["Y", "4a", 0, 0, 0], ["Ni", "16e", 0.6233, 0.6233, 0.6233], ["Al", "4c", 0.25, 0.25, 0.25]], "relaxed_in": "r²SCAN", "before_relaxation": {"source": "a calculated one from the Alexandria database", "space_group": "F-43m", "cell": {"a": 6.932}, "sites": [["Y", "4a", 0, 0, 0], ["Ni", "16e", 0.6235, 0.6235, 0.6235], ["Al", "4c", 0.25, 0.25, 0.25]]}}, "values": {"formation_energy_eV_per_atom": -0.398, "energy_above_hull_meV_per_atom": 94, "cohesive_energy_eV_per_atom": 4.79, "band_gap_eV": 0.0, "states_at_fermi_level_per_eV_per_atom": 0.69, "unenhanced_sommerfeld_coefficient_mJ_per_K2_per_mol_of_atoms": 1.63, "density_g_per_cm3": 7.2, "volume_Å3_per_atom": 13.47, "magnetic_order": "none", "dimensions_of_bonding": 3, "is_polar": false, "nearest_neighbours_Å": {"Ni–Ni": 2.39, "Ni–Al": 2.84, "Y–Ni": 2.85}, "neighbours": {"Y": "12 Ni at 2.85 Å and 4 Al at 2.97 Å", "Ni": "6 Ni (3 at 2.39 and 3 at 2.46 Å), 3 Al at 2.84 Å and 3 Y at 2.85 Å [icosahedron]", "Al": "12 Ni at 2.84 Å and 4 Y at 2.97 Å"}, "lowest_mixture_of_other_formulas": [{"formula": "Y2Ni9Al", "space_group": "Cmmm", "share_of_atoms": 0.667, "formation_energy_eV_per_atom": -0.389, "structure_is_by_analogy": true}, {"formula": "YNi3Al2", "space_group": "P6/mmm", "share_of_atoms": 0.333, "formation_energy_eV_per_atom": -0.611, "structure_is_by_analogy": true}], "energy_above_that_mixture_meV_per_atom": 65}, "measured": ["Measured on YNi4Al (Haucke compound, P6/mmm): Sommerfeld coefficient 1.97 mJ/(K²·mol of atoms) (polycrystal, low-temperature calorimetry)."], "notes_on_the_results": {"notes": ["The crystal lies 94 meV per atom above another structure of this formula, one built by analogy with a form of TbNi₄Al, in space group Cmmm. That structure has a formation energy of −0.492 eV per atom and 13.8 Å³ per atom, and is listed with 6 atoms in its primitive cell. On its own mesh of k-points, that structure's gap is zero in r²SCAN.", "No lower state came from starting with parallel or opposed spins."]}, "run_times": {"relaxation_and_ground_state": ["The learned potential PET-OMat, first guess at the structure, which DFT may not use (6 atoms): 8 s on 4 vCPUs (AMD EPYC).", "r²SCAN single point, 12 runs: from 3 s (6 atoms, 432 k-points, light settings) to 32 s (12 atoms, 256 k-points, spin-polarised, light settings) on 4 vCPUs, summing to 2.5 min.", "r²SCAN relaxation (6 atoms, 8×8×8 k-mesh, 4 steps): 7 s on 4 vCPUs (AMD EPYC).", "r²SCAN single point with band energies (6 atoms, 8×8×8 k-mesh, bands at 108 k-points): 6 s on 4 vCPUs (AMD EPYC).", "Together these used 11 vCPU-minutes."]}}